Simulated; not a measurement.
{"film": "amorphous InGaZnO₄ of low density (5.24 g/cm³)", "defect": "one H in an oxygen vacancy", "series": "Single H atoms in oxygen vacancies in amorphous InGaZnO₄ of low density (5.24 g/cm³), from site to site", "method": "Plane-wave PAW DFT in our DFT code, at the one k-point (¼, ¼, ¼) and at the film's own fixed lattice. r²SCAN found the structures, with the middle of a smooth cutoff at 330 eV in the searches and then at 540 eV. HSE06, DD-PBE0 and HISS are single points at those structures, at 510 eV. DD-PBE0 has 1/ε∞ = 0.307 of exact exchange, by the film's calculated ε∞, and HISS is a double range-separated hybrid. An even number of electrons was relaxed without spin, and then tested for a lower magnetic state in r²SCAN, but in the hybrids only at saddles with a narrow gap. \"HSE06, relaxed\" is no single point, but has each structure converged again in HSE06. At each charge DFT relaxed starting structures about the site, and for a full shell that stayed there a learned potential proposed more. The lowest form at the site was taken, which needn't be the lowest in the cell. Where hops were searched, it then settled, step by step, into any lower minimum that it reaches with its electrons kept, either over less than 0.2 eV or, if that minimum is no hop away, by a way no higher than its lowest hop. Values are for the settled form unless they say otherwise. Only forms with the H on metal were searched, and a hydroxyl beside trapped electrons may lie lower. Further electrons count as the defect's if a metal within 4.2 Å of the H has a good share of them, so their trap may be a new bond beside it. Some starts at −1 moved metals or an O by 1 to 3 Å to make room for one, and how fast such a form arises is unknown. The learned potential followed up only the first round of those starts, and only where that gave a new or lower form. A formation energy has the Fermi level at the conduction edge, counts O from ½O₂ and H from ½H₂ at rest, and has Kumagai and Oba's correction for a charge's images. A level (q/q′) is the Fermi level at which those charges tie. Levels are counted from the same method's conduction edge in the perfect cell, with its atoms at rest, so a negative one is in the gap and a positive one in the band. That edge is at Γ, from a 2×2×2 mesh. Electrons that spread over more than a quarter of the atoms are the band's, and give no value. Atoms' shares and charges, lengths and harmonic wavenumbers are r²SCAN's. A free energy adds the ideal gas and three modes for each atom that comes or goes, and no other change in the film's vibrations or edges. To see whether the glass itself had relaxed, each full shell's form was undone, with any missing O put back in the best of up to 25 holes. A form one hop away wasn't, and may include such a gain. It's the end of one of the lowest few hops, and others may end lower. In, Ga and Zn count as bonded to O within 2.65, 2.35 and 2.5 Å, and to H within 2.45, 2.2 and 2.25. A bond to O is broken or made if it passes that by 0.15 Å on both sides. Coordinates are in Å from the O, the vacant site, the H or the middle of two H.", "film's_making": "The film is modelled by 8 cubic, periodic and stoichiometric cells of 168 atoms, with no surface and no hydrogen of their own. A learned potential cooled each from a melt, at 10 K/ps from 1,900 to 700 K, in a swollen box that it then released, which left it less dense, with wider voids. r²SCAN relaxed the cells to zero pressure, though a cube keeps a shear stress of about 1 GPa, and aged them: it put a vacancy (neutral, and +2) or a proton at each O, or a hydride beside each metal atom, relaxed, undid that and relaxed again, and kept any form that was over 0.04 eV lower with no O–O or metal–metal bond. A wider search can still find lower ones. A sputtered or ALD film isn't made so, and its structure may differ.", "known_errors": "At 34 sites r²SCAN's search was repeated with twice the effort and another seed. Of their 60 forms, 49 kept their energy within 0.05 eV. Seven came out lower, by up to 0.4 eV (about 30% of r²SCAN's gap), and four higher, by up to 0.75. Forms in five compositions were relaxed again in cells eight times as large, in r²SCAN at the lower cutoff and with no new search. Some bare vacancies then gave their electrons to the band, and fell by 0.4 to 1.5 eV (30% of r²SCAN's gap or more), so the small cell can hold forms that a film wouldn't. They were all three neutral ones whose filled level lay within 0.3 eV of the conduction edge, three of 13 from there to 0.7, and seven of nine at +1 within 0.6, but none of 13 deeper forms. With electrons kept at the defect, 39 levels moved by 0.05 eV (root mean square; 4% of that gap), and 81 formation energies by 0.06, but 20 others, in which more than five atoms move over 0.5 Å, by 0.18 (15%). At the same structures, 16 r²SCAN levels differed in VASP by 0.04 eV, and 40 formation energies by 0.07 (root mean squares; 3 and 5% of the gap). From each method's conduction edge, 29 levels lay on average 0.57 eV higher in r²SCAN than in the RPA with G₀W₀'s edge, and 0.40 higher in HSE06 (19 and 14% of G₀W₀'s gap). DD-PBE0's and HISS's differed from the RPA's by 2 and 5% of it (root mean squares), though their gaps are 17% wider. Those tests were made before starts that rearrange the film were added at −1. With about twice the starts, that form's energy then stayed within 0.05 eV at 11 of 16 sites, fell at two, by up to 0.7 eV (about half of r²SCAN's gap), and rose at three, by up to 0.5. In cells eight times as large, 20 forms with two electrons trapped beside one H were relaxed again too. Five of the nine whose filled level lay over r²SCAN's conduction edge or within 0.3 eV of it gave them to the band, but none of 11 deeper ones. With their electrons kept, their levels moved by 0.05 eV (root mean square; 3% of r²SCAN's gap). ", "lab_check": "We found no measured thermodynamic level or formation energy of this defect in an amorphous film, so those and their trends with composition are unchecked. In crystalline ZnO, r²SCAN makes H on an O site a shallow donor, as is observed. Five of hydrogen's harmonic wavenumbers in crystalline ZnO and In₂O₃ were 5.3% from measured ones in r²SCAN (root mean square, with the stretches' anharmonicity taken out), which just misses our bar of 5%. This defect's two were 8% low and 5% high. HSE06's gap of amorphous InGaZnO₄ is 21% under measured ones, and DD-PBE0's and HISS's are 8 to 9% over.", "cell": {"atoms": "In24 Ga24 Zn24 O96", "side_Å": 13.47, "film's_density_g/cm³": 5.24}, "site": "cell 3, site 144 (In2Zn2), an O that was chosen at random, apart from its cell's others", "that_O_in_the_perfect_film": {"its_metals_(and_how_many_O_each_has)": "Zn at 1.96 Å (3 O), In at 2.12 Å (4 O), In at 2.18 Å (5 O), Zn at 2.22 Å (5 O)", "Bader_charge_e": -1.27, "electron's_potential_energy_over_the_mean_at_O_eV": -0.83, "atoms_within_3.5_Å_xyz": "O 0.00 0.00 0.00; Zn -1.63 0.17 -1.07; In 1.92 -0.83 -0.36; In 0.16 -0.28 2.15; Zn 0.62 2.13 0.09; O 2.48 1.20 -0.23; O 0.16 1.93 2.20; O 1.78 -1.73 1.58; O -2.86 0.77 0.32; O -1.29 2.96 -0.30"}, "cell's_gap_eV": {"r²SCAN": 1.25, "HSE06": 2.36, "DD-PBE0": 3.6, "HISS": 3.22, "HSE06, relaxed": 2.39}, "calculated_static_permittivity_in_the_correction": 10.0, "charges": [{"charge": "+1", "starting_structures": "29", "hydrogen_is": "H on metal", "hydrogen": [{"nearest_O_Å": 2.749, "its_metals": "Zn at 1.65 Å (3 O), In at 1.83 Å (4 O)", "Bader_charge_e": -0.39}], "from_the_chosen_site_Å": 0.71, "film's_change": {"furthest_move": "In by 3.27 Å", "move_over_0.5_Å": "3 In, 4 Zn, 9 O and 1 Ga", "bonds_broken": "4 In–O and 3 Zn–O", "bonds_made": "5 In–O and 5 Zn–O"}, "atoms_within_3.5_Å_xyz": "H 0.00 0.00 0.00; Zn -1.49 0.15 -0.70; In 0.40 -0.02 1.79; O 1.58 1.73 -1.44; O 1.79 -1.58 1.74; O -1.47 0.58 -2.52; O 0.29 2.46 1.68; Zn 0.70 2.92 -0.29; O -2.71 1.39 0.20; O -2.76 -1.34 -0.06; O -1.24 -0.84 2.75; In 0.42 1.34 -3.13", "H's_wavenumbers_cm⁻¹": [1677, 967, 485], "formation_energy_eV": {"r²SCAN": 3.01, "HSE06": 3.25, "DD-PBE0": 3.86, "HISS": 4.0, "HSE06, relaxed": 3.34}, "of_which_the_images'_correction_in_r²SCAN_eV": 0.04, "a_lower_form_one_hop_away": {"hop": "from H on metal to a hydroxyl", "barrier_in_r²SCAN_eV": 0.68, "formation_energy_eV": {"r²SCAN": 2.63, "HSE06": 2.71, "DD-PBE0": 3.33, "HISS": 3.5, "HSE06, relaxed": 2.8}}, "to_add_for_a_free_energy_eV": {"note": "Those two gases can't be in equilibrium together. In H₂, water sets a far lower potential for O, which wasn't calculated."}}, {"charge": "0", "starting_structures": "11, of which 1 gave electrons to the conduction band", "hydrogen_is": "H on metal", "hydrogen": [{"nearest_O_Å": 2.966, "its_metals": "In at 1.75 Å (3 O)", "Bader_charge_e": -0.35}], "trapped_electrons": {"of_the_highest_filled_level": "In with 4 O has 26% (and gains 0.44 e), Zn with 3 O has 10% (and gains 0.15 e)", "closest_of_those_metals": "In–Zn at 2.96 Å, against 3.76 in the perfect film"}, "from_the_chosen_site_Å": 0.44, "film's_change": {"furthest_move": "In by 2.33 Å", "move_over_0.5_Å": "1 In, 2 O and 2 Zn", "bonds_broken": "2 In–O, 1 Ga–O and 1 Zn–O", "bonds_made": "2 In–O and 2 Zn–O"}, "trapped_electrons'_Kohn–Sham_level_eV": {"r²SCAN": -0.58, "HSE06": -1.21, "DD-PBE0": -2.3, "HISS": -1.75, "HSE06, relaxed": -1.21}, "formation_energy_eV": {"r²SCAN": 3.73, "HSE06": 3.66, "DD-PBE0": 3.73, "HISS": 4.01, "HSE06, relaxed": 3.67}}, {"charge": "−1", "starting_structures": "70, of which 1 gave electrons to the conduction band, 8 trapped their charge elsewhere in the film and 3 went to another place or bonding", "hydrogen_is": "H on metal", "hydrogen": [{"nearest_O_Å": 2.845, "its_metals": "Zn at 1.67 Å (3 O), In at 1.89 Å (2 O)", "Bader_charge_e": -0.44}], "trapped_electrons": {"in_a_bond_whose_level_is_mixed_with_r²SCAN's_highest_valence_state,_or_lies_under_it": "In with 2 O (and gains 0.70 e), In with 3 O (and gains 0.55 e)", "closest_of_those_metals": "In–In at 2.76 Å, against 3.11 in the perfect film"}, "from_the_chosen_site_Å": 1.74, "film's_change": {"furthest_move": "O by 1.10 Å", "move_over_0.5_Å": "1 O, 1 Zn and 2 In", "bonds_broken": "1 In–O", "bonds_made": "1 Zn–O"}, "atoms_within_3.5_Å_xyz": "H 0.00 0.00 0.00; Zn -1.52 0.67 -0.01; In 1.41 -0.64 1.08; O -0.95 2.17 -1.58; O -2.63 -0.07 -1.39; O 2.42 1.23 1.43; O 2.72 -1.39 -0.32; Zn 0.88 2.36 1.90; O -2.63 0.68 1.69; O -1.06 2.95 1.40", "H's_wavenumbers_cm⁻¹": [1645, 730, 444], "trapped_electrons'_Kohn–Sham_level_eV": {"HSE06": -1.96, "DD-PBE0": -3.09, "HISS": -2.58, "HSE06, relaxed": -2.01}, "formation_energy_eV": {"r²SCAN": 3.3, "HSE06": 2.79, "DD-PBE0": 2.3, "HISS": 2.65, "HSE06, relaxed": 2.73}, "of_which_the_images'_correction_in_r²SCAN_eV": 0.12, "to_add_for_a_free_energy_eV": {"for its H, against 0.05 bar of H₂": {"100 °C": 0.29}, "note": "Those two gases can't be in equilibrium together. In H₂, water sets a far lower potential for O, which wasn't calculated."}}], "level_(+1/−1)_from_the_conduction_edge_eV": {"r²SCAN": 0.14, "HSE06": -0.23, "DD-PBE0": -0.78, "HISS": -0.68, "HSE06, relaxed": -0.31}, "that_level_with_the_lower_forms_one_hop_away_eV": {"r²SCAN": 0.34, "HSE06": 0.04, "DD-PBE0": -0.52, "HISS": -0.43, "HSE06, relaxed": -0.04}, "stable_charge_at_the_conduction_edge,_before_any_hop": {"r²SCAN": "+1", "HSE06": "−1", "DD-PBE0": "−1", "HISS": "−1", "HSE06, relaxed": "−1"}, "those_methods_agree_on_it": false, "formation_energy_of_this_site's_vacancy_with_no_H,_before_any_settling_elsewhere,_by_charge_eV": {"+2": {"r²SCAN": 3.79, "HSE06": 4.45, "DD-PBE0": 5.66, "HISS": 5.84, "HSE06, relaxed": 4.57}, "0": {"r²SCAN": 3.35, "HSE06": 3.09, "DD-PBE0": 3.2, "HISS": 3.46, "HSE06, relaxed": 3.08}}, "energy_of_filling_it_from_H₂,_for_each_H,_with_electrons_at_the_conduction_edge_eV": {"from charge 0 to +1": {"r²SCAN": -0.34, "HSE06": 0.16, "DD-PBE0": 0.66, "HISS": 0.55, "HSE06, relaxed": 0.26}, "from charge +2 to +1": {"r²SCAN": -0.78, "HSE06": -1.21, "DD-PBE0": -1.8, "HISS": -1.83, "HSE06, relaxed": -1.23}}, "notes": ["At charge +1, the film doesn't go back once the defect is undone, but in r²SCAN stays 0.11 eV over where it began.", "At charge 0, in r²SCAN, the highest filled level lies over the conduction edge or within 0.6 eV of it, so in a larger cell the band may take its electrons.", "In HSE06, the other charge is the stable one after that hop."], "note_on_the_runs": "A run of rough relaxations has up to four, with the time of all and the steps of the longest.", "run_times": ["rough r²SCAN relaxations of a search, in our DFT code, 38 runs (168 atoms): 80 to 939 s each on 8 vCPUs (AMD EPYC, Intel Xeon).", "relaxations with a learned potential, and not DFT, 2 runs (168 atoms): 6 to 7 s each on one shared H100.", "rough r²SCAN relaxations of a search, in our DFT code, 21 runs (168 atoms): 270 to 3,022 s each on 4 vCPUs (AMD EPYC, Intel Xeon).", "r²SCAN relaxation and single point, in our DFT code, 5 runs (168 atoms): 263 to 437 s each on 8 vCPUs (AMD EPYC).", "single points in HSE06, DD-PBE0, HISS, with the search for lower states, in our DFT code, 3 runs (168 atoms): 42 to 53 s each on one H200.", "HSE06 relaxation and single point, in our DFT code, 3 runs (168 atoms): 22 to 26 s each on one H200.", "r²SCAN force constants by finite differences, in our DFT code, 3 runs (168 atoms): 190 to 341 s each on 8 vCPUs (AMD EPYC).", "single points in HSE06, DD-PBE0, HISS, with the search for lower states, in our DFT code (168 atoms): 181 s on one H100.", "HSE06 relaxation and single point, in our DFT code (168 atoms): 77 s on one H100.", "the molecule O₂ in each method, in our DFT code (2 atoms): 46 s on one H200.", "the molecule H₂ in each method, in our DFT code (2 atoms): 47 s on one H200.", "single points in r²SCAN, HSE06, DD-PBE0, HISS, with the search for lower states, in our DFT code (168 atoms): 137 s on one H200.", "single points in HSE06, with the search for lower states, in our DFT code (168 atoms): 43 s on one H200."]}